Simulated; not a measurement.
{"material": "A free film of polar orthorhombic (Pca2₁) ZrO2 with (001) faces, 6 layers of cations thick, at its crystal's own lattice, with 1 × (O replaced by 2 F) on each face of the cell", "series": ["A free film of polar orthorhombic (Pca2₁) ZrO2 with (001) faces, 6 layers of cations thick, at its crystal's own lattice, with both faces ended alike. What changes is the ending.", "A free film of a compound in the phase polar orthorhombic (Pca2₁) with (001) faces, 6 layers of cations thick, at its crystal's own lattice, with 1 × (O replaced by 2 F) on each face of the cell. What changes is the compound.", "A free film of ZrO2 with faces that come from the fluorite cube's {100}, 6 layers of cations thick, at its crystal's own lattice, with 1 × (O replaced by 2 F) on each face of the cell. What changes is the phase and its face.", "A free film of polar orthorhombic (Pca2₁) ZrO2 with (001) faces, 6 layers of cations thick, at its crystal's own lattice, with n × (O replaced by 2 F) on each face of the cell. What changes is the number n."], "method": "Plane-wave PAW DFT in VASP 6.6.1, with static nuclei and a 600 eV cutoff, on a neutral periodic film of Zr12O22F4 with 14 Å of vacuum and a dipole correction. It was cut from the crystal's r²SCAN+rVV10 structure (indexed on a cell of 5.273, 5.062 and 5.085 Å at 90.0°, 90.0° and 90.0°), with a face of 5.062 × 5.273 Å at 90.0°. Energies are on a 2×2 k-mesh that is shifted off Γ. Levels are on a 2×2 one with Γ, which can miss a band's edge, and so are HSE06's energies, as differences from r²SCAN+rVV10's. One-shot HSE06 is HSE06's energy and levels on r²SCAN+rVV10's orbitals, without self-consistency. There is no vibrational energy, substrate or electrode. The learned potential PET-MAD, with an electrostatic term of ours, relaxed 858 arrangements of a face on 1 cut of the crystal, with the inside held, and then 74 whole films. It also relaxed 2 starts made from the forms that like films take at another thickness or strain, in a smaller cell or in a like compound. This film comes from such a start. With steps from PET-MAD, r²SCAN+rVV10 relaxed 5 structures, and this is the lowest. The others ended +0.05, +0.72, +0.72 and +1.94 eV from it. One that only DFT keeps may have little or no barrier against leaving its phase. No larger cell was searched, and no other phase unless this film or a like one fell into it. Every atom was free, with no symmetry. The other functionals' values are single points on that structure and on its crystal's. By our own marks, a film keeps its phase if at most a twentieth of its middle layers' bonds break, as few are new, and as vectors they lie within 0.35 Å of the crystal's on average. A bond that moves by over 1.2 Å counts as broken.", "known_errors": ["We have no measured energy for this sort of ending.", "The crystals' ionisation energies in HSE06, one-shot or self-consistent, against 9 from photoemission on oxides and GaN: 7% off on average (our mark is 10%), and 3 are too large in size; the changes between them are 71% off (mark 50%), and 24 of 27 go the right way. This missed our marks.", "A search with twice the effort, from another seed, found a lower form, by over 0.02 J/m², in 3 of 34 films with an ending or moved ions that keep their phase. The largest gain was 0.09 J/m², or 8% of their mean surface energy.", "The records give the forms so found, but a film with no such start may have missed as much.", "In PBEsol, Quantum ESPRESSO's energies for each area differ from VASP's by 1.1% on average, in 82 of our bare films.", "On average over the 319 of our bare ZrO2 films that had both, one-shot HSE06 differs from self-consistent HSE06 by 0.2% in the energy for each area, +0.05 eV (+0.6%) in the ionisation energy and +0.12 eV (+2.4%) in the gap."], "doubts": ["Some of these results are doubtful; see the notes after them."], "thickness_at_the_crystal's_density_nm": 1.53, "r²SCAN+rVV10_phase": "Of the 42 bonds that its middle has as cut, it has broken 15, and it has made 6 new. As vectors they lie 1.16 Å from the crystal's. The coordination there is 6.7. So it has left its phase, as it was cut. Of the compound's crystals that we calculated, each turned and strained to fit, the nearest to its middle is monoclinic (P2₁/c), with the atoms a root-mean-square 0.02 Å off, and the next is non-polar orthorhombic (Pbcn), at 0.41 Å.", "energies": {"about": "The film's energy over that of its crystal and the gases, for the area of its two faces, so it's their mean. The cell takes up 4 HF and gives off 2 H2O, as free molecules at 0 K.", "excess_energy_J_per_m2": {"r²SCAN+rVV10": -0.031, "r²SCAN": -0.264, "PBEsol": -0.197, "LDA": -0.112, "one-shot HSE06": -0.3, "HSE06": -0.303}, "the_compound's_usual_phase": "monoclinic (P2₁/c)", "the_film's_energy_over_that_phase's_crystal_and_the_gases_meV_per_cation": {"r²SCAN+rVV10": 26.1, "r²SCAN": -23.4, "PBEsol": -2.5, "LDA": 9.1, "one-shot HSE06": -21.0, "HSE06": -21.6}, "its_own_crystal's_part_of_that_meV_per_cation": {"r²SCAN+rVV10": 34.8, "r²SCAN": 50.0, "PBEsol": 52.3, "LDA": 40.1, "one-shot HSE06": 62.4, "HSE06": 62.7}, "coverage": "3.75 × (O replaced by 2 F) per nm²", "energy_of_the_change_from_the_bare_film_eV": {"for": "each (O replaced by 2 F)", "r²SCAN+rVV10": -2.921, "r²SCAN": -2.816, "PBEsol": -2.617, "LDA": -3.014, "one-shot HSE06": -2.627, "HSE06": -2.631, "methods_agree_on_the_sign": "yes"}}, "r²SCAN+rVV10_stress": {"about": "The film's stress beyond its crystal's, as the mean of its two faces. It's positive where a face would shrink, and x is along the cell's first axis.", "excess_stress_N_per_m": {"xx": -0.86, "yy": 1.54, "xy": -0.86}}, "r²SCAN+rVV10_polarisation": {"the_crystal's_bound_charge_by_formal_charges": "0.91 e on each face of the cell (55 μC/cm²), positive on the bottom"}, "levels_eV": {"the_top's_vacuum_over_the_bottom's": {"r²SCAN+rVV10": 0.4, "r²SCAN": 0.4, "PBEsol": 0.37, "LDA": 0.37, "HSE06": 0.43}, "about_the_edges": "Against the vacuum beside each face. The film's own edges are its last filled and first empty levels, wherever in the film they lie.", "the_film's_own_edges": {"r²SCAN+rVV10": {"top": {"ionisation_energy": 8.04, "electron_affinity": 3.9}, "bottom": {"ionisation_energy": 7.64, "electron_affinity": 3.5}, "gap": 4.15}, "one-shot HSE06": {"top": {"ionisation_energy": 8.8, "electron_affinity": 3.46}, "bottom": {"ionisation_energy": 8.4, "electron_affinity": 3.06}, "gap": 5.34}, "HSE06": {"top": {"ionisation_energy": 8.81, "electron_affinity": 3.57}, "bottom": {"ionisation_energy": 8.38, "electron_affinity": 3.15}, "gap": 5.24}}}, "r²SCAN+rVV10_structure": {"about": "Coordinations are Hoppe's effective ones, with their weighted bond lengths. An anion's charge is Bader's, with its hydrogens'. A face's anions are those down to 1.2 Å under its outer layer of cations.", "space_group_within_0.05_A": "P1", "its_cut_leaves_two_like_faces": false, "the_crystal": {"coordination": 6.8, "bond_A": 2.148, "bader_charge_e": 2.68, "anions": ["4 O on 3 cations at 2.12 Å, -1.33 e", "4 O on 4 cations at 2.19 Å, -1.35 e"]}, "layers_of_cations_from_the_top": {"coordination": [6.1, 6.6, 6.7, 6.7, 6.7, 6.0], "bond_A": [2.097, 2.14, 2.142, 2.142, 2.143, 2.094], "bader_charge_e": [2.69, 2.67, 2.67, 2.67, 2.67, 2.7]}, "spacings_between_them_A": [2.652, 2.627, 2.623, 2.62, 2.601], "their_changes_from_the_crystal's_percent": [4.3, 3.3, 3.2, 3.1, 2.3], "each_face's_anions_and_any_foreign_ones_inside": {"top": ["2 F on 2 cations at 2.14 Å, -0.77 e", "1 O on 2 cations at 1.95 Å, -1.17 e", "1 O on 3 cations at 2.11 Å, -1.32 e"], "bottom": ["2 F on 2 cations at 2.15 Å, -0.76 e", "1 O on 2 cations at 1.97 Å, -1.23 e", "1 O on 3 cations at 2.11 Å, -1.31 e"]}, "cell_A": [[5.062, 0.0, 0.0], [0.0, 5.273, 0.0], [0.0, 0.0, 29.7]], "fractional_positions": {"F": "0.8136 0.2665 0.7645; 0.3343 0.3309 0.7399; 0.2434 0.2142 0.2411; 0.1711 0.7304 0.2355", "O": "0.7476 0.7753 0.7576; 0.2515 0.8332 0.7068; 0.8854 0.2641 0.6804; 0.7913 0.7485 0.6718; 0.4339 0.1705 0.6505; 0.3231 0.6657 0.6167; 0.9718 0.2425 0.5922; 0.8716 0.7610 0.5844; 0.5195 0.3407 0.5601; 0.4010 0.8434 0.5286; 0.0514 0.2607 0.5038; 0.9503 0.7419 0.4964; 0.6029 0.1572 0.4709; 0.4785 0.6560 0.4407; 0.1306 0.2422 0.4156; 0.0287 0.7616 0.4083; 0.6840 0.3473 0.3823; 0.5545 0.8475 0.3523; 0.2046 0.2598 0.3277; 0.1093 0.7384 0.3209; 0.7546 0.1530 0.2928; 0.6447 0.6455 0.2670", "Zr": "0.9918 0.5549 0.7262; 0.5933 0.0340 0.7176; 0.1026 0.9633 0.6399; 0.6624 0.4576 0.6254; 0.1764 0.5452 0.5511; 0.7456 0.0425 0.5373; 0.2572 0.9593 0.4627; 0.8249 0.4597 0.4490; 0.3364 0.5405 0.3748; 0.9023 0.0426 0.3605; 0.4255 0.9370 0.2846; 0.9800 0.4642 0.2755"}}, "notes_on_the_results": {"doubts": ["This film has left the phase that it was cut from, so its values are those of the lowest form that was found, and its energy for each area isn't that phase's surface energy. ", "The bare film leaves this phase, so the energy of the change from it includes that, and is only rough. "]}, "run_times": ["a crystal's r²SCAN+rVV10 relaxation in VASP, with steps from PET-MAD, 10 runs (12 to 24 atoms): 274 to 1,537 s each on 16 vCPUs (AMD EPYC, Intel Xeon).", "a search of the faces with the learned potential PET-MAD, 5 runs (36 to 38 atoms): 207 to 636 s each on 16 vCPUs (AMD EPYC, Intel Xeon).", "a film's r²SCAN+rVV10 relaxation in VASP, with steps from PET-MAD, 20 runs (36 to 38 atoms): 445 to 4,292 s each on 16 vCPUs (AMD EPYC, Intel Xeon).", "relaxations with the learned potential PET-MAD, 4 runs (36 to 38 atoms): 35 to 82 s each on 8 vCPUs (AMD EPYC).", "a film's single points in VASP, in r²SCAN+rVV10, r²SCAN, PBEsol and the LDA, with Bader's charges by critic2, 2 runs (36 to 38 atoms): 527 to 558 s each on 16 vCPUs (AMD EPYC).", "a film's one-shot HSE06 single point in VASP, after one in r²SCAN+rVV10, 2 runs (36 to 38 atoms): 393 to 1,079 s each on 16 vCPUs (AMD EPYC).", "a film's HSE06 single point in VASP, after one in r²SCAN+rVV10, 2 runs (36 to 38 atoms): 1,813 to 2,950 s each on 32 vCPUs (AMD EPYC).", "a crystal's single points in VASP, in r²SCAN+rVV10, r²SCAN, PBEsol and the LDA, with Bader's charges by critic2 (12 atoms): 222 s on 8 vCPUs (AMD EPYC).", "a crystal's one-shot HSE06 single point in VASP, after one in r²SCAN+rVV10, 3 runs (12 atoms): 152 to 197 s each on 8 vCPUs (AMD EPYC).", "a crystal's HSE06 single point in VASP, after one in r²SCAN+rVV10 (12 atoms): 718 s on 16 vCPUs (AMD EPYC).", "a crystal's single points in VASP, in r²SCAN+rVV10, r²SCAN, PBEsol and the LDA, with Bader's charges by critic2, 2 runs (12 atoms): 179 to 240 s each on 16 vCPUs (AMD EPYC).", "a crystal's HSE06 single point in VASP, after one in r²SCAN+rVV10, 2 runs (12 atoms): 1,148 to 1,197 s each on 32 vCPUs (AMD EPYC).", "a crystal's r²SCAN+rVV10 relaxation in VASP, with steps from PET-MAD, 2 runs (12 atoms): 330 to 446 s each on 8 vCPUs (Intel Xeon).", "a molecule's r²SCAN+rVV10 relaxation in VASP, and its single points in the other functionals, 2 runs (2 to 3 atoms): 457 to 496 s each on 16 vCPUs (AMD EPYC)."]}